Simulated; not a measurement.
{"formula": "TmZnGa", "space_group": "P6_3/mmc", "property": "orbital make-up of the electronic states", "method": {"name": "r²SCAN, with Löwdin's projections of the states", "program": "our DFT code", "known_error": "In our tests on 61 crystals, our DFT code and VASP agreed within 0.05 eV on a centre and 1 point on a share nine times in ten, but another choice of orbitals often changes a share by 10 to 60% of itself, and typically moves a centre by 0.1 eV, or by 0.3 for an early metal's d and 0.7 for a metal's p."}, "notes": ["Our DFT code projects the states on free atoms' orbitals, made orthogonal by Löwdin's method, and our own script averages over energy, so counts and shares are approximate.", "A shell's centre is the mean energy of the middle 80% of its filled states, over all its element's atoms, and its marks are the means around their 10% and 90% points. Its count includes its share of the bonds, so a formally empty shell has one too.", "In our tests against measurement (in arXiv:1505.05245 and arXiv:2007.11150), r²SCAN put the d states of Zn and Cd 1.6 to 3.2 eV too high.", "Energies are from the Fermi level, and states are counted down to −17 eV. A shell may have gaps between its marks, so its centre is a mean and needn't be a level. Weight in a distant band can pull a mark far out, and the centre too.", "Densities of states are of both spins, and are converged to about 5%, except beside narrow peaks and in dips. Those at the Fermi level are averaged over about 0.1 eV, so beside a steep edge they take in its tail.", "The rest of the states lies in shells that aren't named, such as most elements' outer s, or in no orbital, as between the atoms. Most metals' empty p shells aren't projected on, so their neighbours' counts and shares take in part of that weight.", "The d shell of Tm is wide enough to take in part of the neighbours' states, so its weight in the filled states and at the Fermi level can be too high.", "The remaining notes are on the crystal's structure and ground state.", "A real form can lie above another if it is made at high pressure or temperature. DFT can also misrank two forms, as r²SCAN puts rutile above anatase, and hcp Co above bcc.", "Tm is calculated as trivalent, with its 4f electrons held in the core, so their moment and levels are left out. Its PAW file is pslibrary's, regenerated with an added f projector that was set by agreement with VASP."], "caution": "The crystal's structure or ground state is in some doubt; see the notes after the results.", "structure": {"cell": {"a": 4.314, "c": 7.13}, "sites": [["Tm", "2a", 0, 0, 0], ["Zn", "2c", "1/3", "2/3", 0.25], ["Ga", "2d", "1/3", "2/3", 0.75]], "relaxed_in": "r²SCAN", "starting_structure": "a calculated one from the Materials Project"}, "values": {"filled_shells": {"Tm 5d": {"electrons_per_atom": 2.3, "centre_eV": -2.39, "lower_mark_eV": -6.9, "upper_mark_eV": -0.3}, "Zn 3d": {"electrons_per_atom": 9.9, "centre_eV": -7.57, "lower_mark_eV": -7.9, "upper_mark_eV": -7.3}, "Ga 4s": {"electrons_per_atom": 1.2, "centre_eV": -6.81, "lower_mark_eV": -8.7, "upper_mark_eV": -3.2}, "Ga 4p": {"electrons_per_atom": 3.0, "centre_eV": -2.38, "lower_mark_eV": -6.0, "upper_mark_eV": -0.6}}, "states_at_the_fermi_level_per_eV_per_atom": 0.37, "mean_states_per_eV_per_atom_in_ranges_from_the_fermi_level": {"−1.5 to 0 eV": 0.52, "−0.3 to 0 eV": 0.41, "0 to 0.3 eV": 0.37, "0 to 1.5 eV": 0.36}, "shares_at_the_fermi_level_percent": {"Tm 5d": 68, "Ga 4p": 21, "Zn 3d": 2, "Ga 4s": 1, "the rest": 8}, "states_at_the_fermi_level_per_eV_per_atom_of_its_element": {"Tm 5d": 0.76, "Zn 3d": 0.017, "Ga 4s": 0.007, "Ga 4p": 0.23}}, "ground_state": {"method": "r²SCAN", "program": "our DFT code", "energy_above_hull_meV_per_atom": 34, "magnetic_order_without_4f_moments": "none"}, "notes_on_the_results": {"notes": ["Within 1.5 eV of the Fermi level the density of states, per eV and atom and averaged over about 0.1 eV, is highest (0.67) at −1.10 eV. It stays above half of that from −2.43 to +0.78 eV, which reaches beyond those 1.5 eV. Within 1.5 eV of the Fermi level it is lowest (0.32) at +0.95 eV.", "The remaining notes are on the crystal's structure and ground state.", "The crystal lies 34 meV per atom above another structure of this formula, one built by analogy with a form of ErZnGa, in space group P6_3mc."]}, "run_times": {"this_property": ["Our DFT code, r²SCAN single point with density of states (6 atoms, 500 k-points, 2,916-point k-mesh for the density of states): 19 s on 4 vCPUs (AMD EPYC)."]}}